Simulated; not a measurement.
{"formula": "Ni3CuO", "space_group": "Pm-3m", "property": "magnetic ground state among collinear orders", "method": {"name": "r²SCAN", "program": "dft", "known_error": "On metals of V to Ni other than oxides and halides in our tests, it told rightly whether a magnet has a net moment or is an antiferromagnet in 82 of 96, made strong magnets' net moments 14% too large on average, and gave moments to 13 of 22 that have no magnetic order. Its competing phases and elements may have used any of our builds. Put on one zero, their energies agreed within 0.13 meV per atom in nine of ten, but about one magnetic run in fifty ended in another state."}, "notes": ["The moments are spins alone, and a site's is that within a sphere whose radius is about 0.4 of its atom's shortest bond.", "Plain r²SCAN's moments in the antiferromagnetic metals that we tested were about right where the measured ones are large, but 1 to 2 μB too high where those are about 2 μB or less. Plain r²SCAN also gives moments, small or large, to many metals that have no magnetic order."], "caution": "Some of these results are doubtful; see the notes after them.", "values": {"magnetic_order": "antiferromagnetic", "kind_of_order_is_decided_in_this_method": true, "net_moment_μB_per_formula_unit": 0.0, "site_moments_μB": {"Ni": [0.36, -0.36]}, "list_of_orders": [{"order": "the ground state's order (spins opposed in half of the Ni–Ni pairs at 2.64 Å, all of the bridged Ni–Ni pairs at 3.74 Å and all of the other Ni–Ni pairs at 3.74 Å)", "energy_meV_per_magnetic_atom": -1.9}, {"order": "parallel spins (0.2 μB on Ni)", "energy_meV_per_magnetic_atom": 0}, {"order": "no moments", "energy_meV_per_magnetic_atom": 2.8}]}, "structure": {"cell": {"a": 3.744}, "sites": [["Ni", "3c", 0, 0.5, 0.5], ["Cu", "1a", 0, 0, 0], ["O", "1b", 0.5, 0.5, 0.5]], "relaxed_in": "r²SCAN", "starting_structure": "a calculated one from the Alexandria database"}, "ground_state": {"method": "r²SCAN", "program": "dft", "energy_above_hull_meV_per_atom": 313}, "notes_on_the_results": {"notes": ["By their coarse meshes of k-points, the list's energies can be several meV off.", "Spins are opposed in half of the Ni–Ni pairs at 2.65 Å and in all at 3.74 Å. The spins form alternating (111) layers, 2.2 Å apart. The pairs that O bridges at over 140° are Ni–O–Ni at 3.74 Å (180°), all opposed. DFT often gives a metal weak moments that the real one lacks, so this one's may not be real.", "This is the lowest state found from seven collinear starts. The list's distances and energies, per Ni, are from rougher runs with fewer k-points, on the structure relaxed from parallel spins. With the two compared states relaxed and with the full k-points, this state lies 6.5 meV per Ni below parallel spins. The list leaves out further states, from +3.4 up.", "In its magnetic order, a distortion strains the crystal by up to 2.0%, which is averaged out in the structure that is given."]}}